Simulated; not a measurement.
{"material": "SnS on ZrNBr", "family": "stacked monolayers of unlike semiconductors", "design": {"first": "ZrNBr", "second": "SnS"}, "what": "The band offsets of one monolayer on another. The barrier for an electron is the second sheet's conduction edge less the first's, and for a hole the first's valence edge less the second's. Where a sheet's two faces are of different elements, the one named last faces the other sheet. A polar sheet's free structure may be given either way up. No sheet's stability was tested. Structures are Cartesian, in Å.", "method": "Each free sheet is relaxed in r²SCAN+rVV10 within its structure type, after a rough relaxation in PBEsol. Its band edges against the vacuum are HSE06's, with r²SCAN's shift by spin–orbit coupling. A slightly strained common cell, relaxed in r²SCAN+rVV10, adds the dipole that joining makes. It stands for a twisted or incommensurate stack, on which the spacing and binding depend. The sheets' mixing of states and screening of each other are left out, as are excitons, and an alloy is one ordered cell. All is in VASP, without spin polarisation.", "check_against_measurements": {"summary": "No barrier for electrons was scored against a measurement in this family. Five between dichalcogenides of Mo, W or Pt were missed by 0.07 eV on average (Baranowski 2017, Li 2021, Catanzaro 2023, Zhao 2024, Zhang 2025). The one that was found for another sheet, from MoS₂ into BN, is converted from two measurements for holes that disagree (Xing 2020, Huberich 2026), and the calculation is 1.3 eV under their mean. The barrier for holes failed its check, mostly through doubtful measurements that it missed by up to 2.8 eV, as from WSe₂ into SnS₂ (Zribi 2019). It was 0.4 to 0.5 eV too small into BN from three dichalcogenides (Ulstrup 2019, Sushko 2020, Magorrian 2022), and 0.4 too large from MoSe₂ into PbI₂ (Xiao 2020). From WS₂ into GaS it is 0.97 eV, against 0.58 for stoichiometric GaS and 0.92 for a sulphur-poor film (Lu 2021). The least change below is a guess from those misses. No binding energy was checked.", "properties": {"barrier for electrons": {"bar": "unchecked", "least_change_taken_as_resolved": "0.6 eV"}}, "failed": {"barrier for holes": "an error in a change of 1.12 eV, against a bar of 0.35 and 1.07 for predicting no change, mostly through three doubtful measurements among nine"}}, "first": {"name": "ZrNBr", "formula": "ZrNBr", "structure_type": "like β-ZrNCl", "edges_against_the_facing_vacuum_eV": {"r2SCAN": {"valence": -6.582, "conduction": -4.626}, "HSE06": {"valence": -6.989, "conduction": -4.391}, "HSE06_with_spin_orbit_shift": {"valence": -6.968, "conduction": -4.389}}, "edges_in_this_cell's_zone": ["0.15 Å⁻¹ from Γ", "K"], "gap_eV": 2.579, "least_direct_gap_eV": 3.064, "vacuum_rise_from_far_to_facing_side_eV": -0.0, "before_relaxing": {"symbols": ["Br", "Zr", "N", "N", "Zr", "Br"], "cell": [[3.62, 0.0, 0.0], [-1.81, 3.135012, 0.0], [0.0, 0.0, 20.678366]], "positions": [[1.81, 1.045004, 7.0], [0.0, 0.0, 9.039183], [-0.0, 2.090008, 9.489183], [0.0, 0.0, 11.189183], [-0.0, 2.090008, 11.639183], [1.81, 1.045004, 13.678366]]}, "relaxed": {"symbols": ["Br", "Zr", "N", "N", "Zr", "Br"], "cell": [[3.643729, 0.0, 0.0], [-1.821864, 3.155562, 0.0], [0.0, 0.0, 20.557215]], "positions": [[1.821864, 1.051854, 7.0], [0.0, -0.0, 8.977796], [0.0, 2.103708, 9.415787], [0.0, -0.0, 11.141428], [0.0, 2.103708, 11.579419], [1.821864, 1.051854, 13.557215]]}}, "second": {"name": "SnS", "formula": "SnS", "structure_type": "puckered, like black phosphorus", "edges_against_the_facing_vacuum_eV": {"r2SCAN": {"valence": -4.925, "conduction": -3.03}, "HSE06": {"valence": -5.128, "conduction": -2.912}, "HSE06_with_spin_orbit_shift": {"valence": -5.123, "conduction": -2.997}}, "edges_in_this_cell's_zone": ["0.56 Å⁻¹ from Γ", "0.66 Å⁻¹ from Γ"], "gap_eV": 2.126, "least_direct_gap_eV": 2.324, "vacuum_rise_from_far_to_facing_side_eV": -0.0, "before_relaxing": {"symbols": ["Sn", "S", "Sn", "S"], "cell": [[4.026, 0.0, 0.0], [0.0, 4.4408, 0.0], [0.0, 0.0, 16.5864]], "positions": [[0.0, 0.177632, 9.5864], [2.013, 2.042768, 9.5864], [2.013, 2.398032, 7.0], [0.0, -0.177632, 7.0]]}, "relaxed": {"symbols": ["Sn", "S", "Sn", "S"], "cell": [[3.966142, 0.0, 0.0], [0.0, 4.347258, 0.0], [0.0, 0.0, 16.953471]], "positions": [[0.0, 0.215361, 9.953471], [1.983071, 1.958268, 9.53263], [1.983071, 2.38899, 7.0], [0.0, 4.131897, 7.420841]]}}, "alignment": "type II, with electrons in ZrNBr and holes in SnS, 0.64 eV apart", "barriers_from_first_into_second_eV": {"electron": 1.486, "hole": -1.939}, "stack": {"principal_strains": [[0.006, -0.006], [0.0062, -0.0059]], "spacing_A": 3.504, "rigid_binding_meV_per_A2": 14.57, "rise_of_second_sheet_by_the_dipole_eV": 0.094, "before_relaxing": {"symbols": ["Br", "Zr", "N", "N", "Zr", "Br", "Br", "Zr", "N", "N", "Zr", "Br", "Br", "Zr", "N", "N", "Zr", "Br", "Br", "Zr", "N", "N", "Zr", "Br", "Br", "Zr", "N", "N", "Zr", "Br", "Br", "Zr", "N", "N", "Zr", "Br", "Br", "Zr", "N", "N", "Zr", "Br", "Br", "Zr", "N", "N", "Zr", "Br", "Br", "Zr", "N", "N", "Zr", "Br", "Br", "Zr", "N", "N", "Zr", "Br", "Br", "Zr", "N", "N", "Zr", "Br", "Br", "Zr", "N", "N", "Zr", "Br", "Sn", "S", "Sn", "S", "Sn", "S", "Sn", "S", "Sn", "S", "Sn", "S", "Sn", "S", "Sn", "S", "Sn", "S", "Sn", "S", "Sn", "S", "Sn", "S", "Sn", "S", "Sn", "S", "Sn", "S", "Sn", "S"], "cell": [[9.598495, 0.0, 0.0], [2.862808, 14.373657, 0.0], [0.0, 0.0, 27.362686]], "positions": [[7.638649, 11.578779, 7.0], [9.023237, 13.175852, 8.977796], [9.692125, 11.179511, 9.415787], [9.023237, 13.175852, 11.141428], [9.692125, 11.179511, 11.579419], [7.638649, 11.578779, 13.557215], [4.200583, 10.380975, 7.0], [5.585172, 11.978047, 8.977796], [6.254059, 9.981706, 9.415787], [5.585172, 11.978047, 11.141428], [6.254059, 9.981706, 11.579419], [4.200583, 10.380975, 13.557215], [6.922947, 7.985365, 7.0], [8.307535, 9.582438, 8.977796], [8.976423, 7.586097, 9.415787], [8.307535, 9.582438, 11.141428], [8.976423, 7.586097, 11.579419], [6.922947, 7.985365, 13.557215], [10.361012, 9.18317, 7.0], [2.147106, 10.780243, 8.977796], [2.815993, 8.783902, 9.415787], [2.147106, 10.780243, 11.141428], [2.815993, 8.783902, 11.579419], [10.361012, 9.18317, 13.557215], [3.484881, 6.78756, 7.0], [4.86947, 8.384633, 8.977796], [5.538357, 6.388292, 9.415787], [4.86947, 8.384633, 11.141428], [5.538357, 6.388292, 11.579419], [3.484881, 6.78756, 13.557215], [6.207245, 4.391951, 7.0], [7.591833, 5.989024, 8.977796], [8.260721, 3.992683, 9.415787], [7.591833, 5.989024, 11.141428], [8.260721, 3.992683, 11.579419], [6.207245, 4.391951, 13.557215], [9.64531, 5.589756, 7.0], [1.431404, 7.186828, 8.977796], [2.100292, 5.190487, 9.415787], [1.431404, 7.186828, 11.141428], [2.100292, 5.190487, 11.579419], [9.64531, 5.589756, 13.557215], [2.769179, 3.194146, 7.0], [4.153768, 4.791219, 8.977796], [4.822655, 2.794878, 9.415787], [4.153768, 4.791219, 11.141428], [4.822655, 2.794878, 11.579419], [2.769179, 3.194146, 13.557215], [5.491543, 0.798537, 7.0], [6.876131, 2.395609, 8.977796], [7.545019, 0.399268, 9.415787], [6.876131, 2.395609, 11.141428], [7.545019, 0.399268, 11.579419], [5.491543, 0.798537, 13.557215], [8.929608, 1.996341, 7.0], [0.715702, 3.593414, 8.977796], [1.38459, 1.597073, 9.415787], [0.715702, 3.593414, 11.141428], [1.38459, 1.597073, 11.579419], [8.929608, 1.996341, 13.557215], [4.916285, 13.974389, 7.0], [3.438066, 1.197805, 8.977796], [6.969761, 13.575121, 9.415787], [3.438066, 1.197805, 11.141428], [6.969761, 13.575121, 11.579419], [4.916285, 13.974389, 13.557215], [11.076714, 12.776584, 7.0], [0.0, 0.0, 8.977796], [3.531695, 12.377316, 9.415787], [0.0, 0.0, 11.141428], [3.531695, 12.377316, 11.579419], [11.076714, 12.776584, 13.557215], [5.052772, 11.039251, 17.409215], [7.481292, 9.962881, 17.830056], [7.873376, 10.140897, 20.362686], [8.617974, 12.657942, 19.941845], [9.010058, 12.835958, 17.409215], [11.438578, 11.759588, 17.830056], [11.830662, 11.937604, 20.362686], [12.575261, 14.454649, 19.941845], [2.779407, 5.649129, 17.409215], [5.207927, 4.57276, 17.830056], [5.600011, 4.750776, 20.362686], [6.344609, 7.267821, 19.941845], [6.736693, 7.445836, 17.409215], [9.165214, 6.369467, 17.830056], [9.557298, 6.547483, 20.362686], [10.301896, 9.064528, 19.941845], [10.69398, 9.242544, 17.409215], [3.524005, 8.166174, 17.830056], [3.916089, 8.34419, 20.362686], [4.660688, 10.861235, 19.941845], [0.506042, 0.259008, 17.409215], [5.79737, 13.556295, 17.830056], [6.189454, 13.734311, 20.362686], [4.071245, 1.877699, 19.941845], [4.463329, 2.055715, 17.409215], [6.891849, 0.979346, 17.830056], [7.283933, 1.157362, 20.362686], [8.028531, 3.674406, 19.941845], [8.420615, 3.852422, 17.409215], [1.25064, 2.776053, 17.830056], [1.642724, 2.954069, 20.362686], [2.387323, 5.471113, 19.941845]]}, "relaxed": {"symbols": ["Br", "Zr", "N", "N", "Zr", "Br", "Br", "Zr", "N", "N", "Zr", "Br", "Br", "Zr", "N", "N", "Zr", "Br", "Br", "Zr", "N", "N", "Zr", "Br", "Br", "Zr", "N", "N", "Zr", "Br", "Br", "Zr", "N", "N", "Zr", "Br", "Br", "Zr", "N", "N", "Zr", "Br", "Br", "Zr", "N", "N", "Zr", "Br", "Br", "Zr", "N", "N", "Zr", "Br", "Br", "Zr", "N", "N", "Zr", "Br", "Br", "Zr", "N", "N", "Zr", "Br", "Br", "Zr", "N", "N", "Zr", "Br", "Sn", "S", "Sn", "S", "Sn", "S", "Sn", "S", "Sn", "S", "Sn", "S", "Sn", "S", "Sn", "S", "Sn", "S", "Sn", "S", "Sn", "S", "Sn", "S", "Sn", "S", "Sn", "S", "Sn", "S", "Sn", "S"], "cell": [[9.598495, 0.0, 0.0], [2.862808, 14.373657, 0.0], [0.0, 0.0, 27.005185]], "positions": [[7.635028, 11.579155, 7.002625], [9.022766, 13.176288, 8.980526], [9.684301, 11.179256, 9.415786], [9.030912, 13.177333, 11.147146], [9.692094, 11.179921, 11.579539], [7.632357, 11.572613, 13.569925], [4.197323, 10.381968, 7.001038], [5.583364, 11.980219, 8.98062], [6.245915, 9.982333, 9.416984], [5.590867, 11.983159, 11.145736], [6.254454, 9.985032, 11.57767], [4.188449, 10.372159, 13.547499], [6.919309, 7.984584, 7.002911], [8.307229, 9.582744, 8.978093], [8.969784, 7.582988, 9.415852], [8.314767, 9.585352, 11.138287], [8.978107, 7.585681, 11.574946], [6.932898, 7.999214, 13.542629], [10.359906, 9.182973, 7.0], [11.743966, 10.782302, 8.977731], [2.807745, 8.783533, 9.415681], [11.750933, 10.785747, 11.139686], [2.81533, 8.784068, 11.574427], [10.35933, 9.184392, 13.532523], [3.481472, 6.787771, 7.001481], [4.868501, 8.384562, 8.979865], [5.53188, 6.385292, 9.419216], [4.877278, 8.384729, 11.14134], [5.54011, 6.388761, 11.581968], [3.493068, 6.798795, 13.56558], [6.203614, 4.391105, 7.003067], [7.591514, 5.986228, 8.979849], [8.253231, 3.989557, 9.41969], [7.600158, 5.987237, 11.145911], [8.26145, 3.99197, 11.587701], [6.207048, 4.395594, 13.578339], [9.643959, 5.589275, 7.000451], [1.431617, 7.184053, 8.978426], [2.092551, 5.187094, 9.418795], [1.440269, 7.182893, 11.142249], [2.099678, 5.188665, 11.5864], [9.650439, 5.594392, 13.577427], [2.765792, 3.194267, 7.00159], [4.151668, 4.790555, 8.981587], [4.815781, 2.794152, 9.422121], [4.15973, 4.793366, 11.148002], [4.823569, 2.797372, 11.588061], [2.767944, 3.198336, 13.572757], [5.487859, 0.798651, 7.003561], [6.875704, 2.395002, 8.982865], [7.538139, 0.397395, 9.419937], [6.883618, 2.396742, 11.148897], [7.546506, 0.398441, 11.585621], [5.500437, 0.794208, 13.569763], [8.92832, 1.996265, 7.000915], [0.714336, 3.59262, 8.98075], [1.377459, 1.596223, 9.42067], [0.721347, 3.594323, 11.146836], [1.384117, 1.596768, 11.587024], [8.933175, 1.995372, 13.569516], [4.913, 13.975623, 7.001627], [3.437048, 1.198617, 8.983627], [6.963022, 13.575104, 9.42097], [3.445709, 1.201003, 11.150006], [6.971768, 13.576371, 11.586667], [4.926919, 13.972968, 13.572664], [11.075476, 12.777213, 7.000237], [-0.000722, 0.000636, 8.980489], [3.524231, 12.377983, 9.417613], [0.007502, 0.001525, 11.146627], [3.530876, 12.37709, 11.582489], [11.083149, 12.776223, 13.576336], [5.064656, 11.033713, 17.078042], [7.484449, 9.967053, 17.456439], [7.877694, 10.130548, 20.001031], [8.613406, 12.667197, 19.592555], [9.014417, 12.827277, 17.053716], [11.443092, 11.773968, 17.461051], [11.833286, 11.927506, 20.00309], [0.109803, 0.091645, 19.595786], [2.773458, 5.629669, 17.059345], [5.205523, 4.585452, 17.462406], [5.601634, 4.736348, 20.005185], [6.342078, 7.278367, 19.622402], [6.725962, 7.415858, 17.087056], [9.171089, 6.384256, 17.463037], [9.563497, 6.535695, 20.0047], [10.303362, 9.076873, 19.629621], [10.690615, 9.226662, 17.096492], [3.523776, 8.174804, 17.455791], [3.9181, 8.331261, 20.000577], [4.656509, 10.871125, 19.612487], [0.502949, 0.242404, 17.056235], [5.806275, 13.576606, 17.462514], [6.196553, 13.72756, 20.002836], [4.071794, 1.891222, 19.597675], [4.457278, 2.044576, 17.059053], [6.88819, 0.99277, 17.456832], [7.287068, 1.146048, 19.999859], [8.021366, 3.683289, 19.594698], [8.423231, 3.843662, 17.05627], [1.24649, 2.784926, 17.45787], [1.648263, 2.94223, 20.001729], [2.382361, 5.480883, 19.59856]]}}, "run_times": ["r²SCAN+rVV10 relaxation of a free sheet in VASP, on 9×9 k-points (6 atoms): 498 s on 16 vCPUs (Intel Xeon).", "r²SCAN and HSE06 bands of a free sheet in VASP, on 18×18 k-points (6 atoms): 741 s on 16 vCPUs (Intel Xeon).", "r²SCAN bands of a free sheet with spin–orbit coupling in VASP, on 36×36 k-points, 2 runs (4 to 6 atoms): 809 to 2,094 s each on 16 vCPUs (AMD EPYC).", "r²SCAN+rVV10 relaxation of a free sheet in VASP, on 8×8 k-points (4 atoms): 1,563 s on 16 vCPUs (AMD EPYC).", "r²SCAN and HSE06 bands of a free sheet in VASP, on 12×12 k-points (4 atoms): 526 s on 16 vCPUs (AMD EPYC).", "r²SCAN+rVV10 search for the stack's spacing in VASP, on 3×2 k-points (104 atoms): 4,598 s on 60 vCPUs (Intel Xeon).", "r²SCAN+rVV10 relaxation of the stack in VASP, on 3×2 k-points (104 atoms): 3,606 s on 60 vCPUs (Intel Xeon).", "r²SCAN+rVV10 energy and dipole of the stack in VASP, on 3×2 k-points (104 atoms): 1,542 s on 60 vCPUs (AMD EPYC).", "r²SCAN+rVV10 energy and dipole of the stack's lower sheet in VASP, on 3×2 k-points (72 atoms): 1,039 s on 60 vCPUs (Intel Xeon).", "r²SCAN+rVV10 energy and dipole of the stack's upper sheet in VASP, on 3×2 k-points (32 atoms): 649 s on 60 vCPUs (AMD EPYC)."]}